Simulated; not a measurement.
{"formula": "RbBiP2S6", "space_group": "P2_1", "property": "effective masses", "method": {"name": "r²SCAN+rVV10 without spin–orbit coupling or phonons, as the bare bands' conductivity masses, averaged over each edge's carriers at 300 K", "program": "The DFT code and BoltzTraP2 26.3.1"}, "notes": ["A carrier's mass is the harmonic mean over directions.", "The distance to the next band is the least at one k-point, among the states within 0.1 eV of the edge.", "Spin–orbit coupling on its heavy atoms can change the masses markedly.", "Coordinates of k are in the reciprocal axes of the conventional cell.", "The remaining notes are on the crystal's structure and ground state.", "Without spin–orbit coupling, the gap in r²SCAN+rVV10 of a compound of Pb, Bi or Po can be far wider than the real one, as it is in PbTe and Bi₂Te₃.", "With spin–orbit coupling a gap in r²SCAN+rVV10 is usually too narrow, so it needn't be nearer the real one than the gap without."], "caution": "Some of these results are doubtful; see the notes after them.", "structure": {"cell": {"a": 6.689, "b": 7.351, "c": 10.148, "beta": 92.77}, "sites": [["Rb", "2a", 0.211, 0, 0.0012], ["Bi", "2a", 0.283, 0.2328, 0.4833], ["P", "2a", 0.1836, 0.7047, 0.3298], ["P", "2a", 0.2873, 0.4718, 0.2082], ["S", "2a", 0.0786, 0.2942, 0.7475], ["S", "2a", 0.0761, 0.2805, 0.2407], ["S", "2a", 0.1537, 0.5892, 0.5132], ["S", "2a", 0.3055, 0.5459, 0.0226], ["S", "2a", 0.4099, 0.8926, 0.3304], ["S", "2a", 0.4565, 0.89, 0.6881]], "relaxed_in": "r²SCAN+rVV10", "starting_structure": "a guess, made by putting other elements into another crystal's structure, and relaxing or resizing it with learned potentials"}, "values": {"electron_mass_mₑ": 5.1, "electron_masses_by_direction_mₑ": {"along b": 2.4, "at 9° from the normal to the bc plane": 7.8, "at 9° from c": 21}, "electron_density_of_states_mass_mₑ": 7.5, "effective_density_of_conduction_states_at_300_K_per_cm3": 5.2e+20, "conduction_bottom_at": "near k = (0.36, 0, 0.44)", "distance_to_the_next_conduction_band_eV": 0.02, "hole_mass_mₑ": 2.7, "hole_masses_by_direction_mₑ": {"at 4° from c": 1.6, "at 4° from the normal to the bc plane": 3.4, "along b": 5.1}, "hole_density_of_states_mass_mₑ": 3.2, "effective_density_of_valence_states_at_300_K_per_cm3": 1.4e+20, "valence_top_at": "zone-boundary point k = (0.5, 0, 0)", "distance_to_the_next_valence_band_eV": 0.0}, "ground_state": {"method": "r²SCAN+rVV10", "program": "dft", "energy_above_hull_meV_per_atom": 0, "magnetic_order": "none"}, "notes_on_the_results": {"on_the_method": {"known_error": "We have no test on bands as narrow as its electrons', whose masses depend strongly on the functional, and whose real carriers often hop as small polarons."}}, "run_times": {"this_property": ["r²SCAN+rVV10 single point with band energies, 6 runs (20 atoms, 24 k-points): from 10 s (bands at 35 k-points) to 2.4 min (bands at 320 k-points) on 16 vCPUs, summing to 6.5 min.", "r²SCAN+rVV10 single point with band energies (20 atoms, 24 k-points, bands at 1 k-point): 18 s on 4 vCPUs (Intel Xeon).", "BoltzTraP2, band interpolation and Boltzmann transport (20 atoms, 10 bands, 511 irreducible k-points): 13 s on 4 vCPUs (AMD EPYC).", "Together these used 1.8 vCPU-hours."]}}